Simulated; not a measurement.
{"formula": "Sr3Si2As4", "space_group": "C2/c", "property": "point defect", "of": {"defect": "Si vacancy"}, "method": {"name": "r²SCAN+rVV10 supercell at one k-point, searched from several starting structures in PBEsol, corrected for its size, and set against HSE06's band edges", "program": "VASP 6.6.1, with our DFT code for the band edges and the permittivity, and pydefect 0.10.1 for the correction", "known_error": "This sort of defect wasn't checked systematically, but donors' levels deeper than 0.1 eV were 0.4 eV from measured ones on average, and anion vacancies' 0.6 eV; formation energies were 0.5 eV off for Schottky and Frenkel pairs, nearly all in halides, and a like calculation of neutral oxygen vacancies was 0.8 eV off."}, "notes": ["Charges from +2 to −2 were calculated, in a supercell of 54 atoms whose images lie 10.5 Å apart. There, at one mean-value k-point, away from Γ, VASP relaxed 17 defect structures with PBEsol, and then, with r²SCAN+rVV10, the best at each charge that the defect held. A relaxation stops, often at its first step in the second functional, once it is predicted to gain under 4 meV more in the first or 8 meV in the second, and that gain is counted. One that runs out of steps may have up to 50 meV left. The size correction (after Kumagai and Oba) uses a static permittivity of 13.2 to 15.1 by axis.", "Two or more of the vacancy's holes can bond the anions around it in many ways, and the search began from few of those. In our tests on cations' vacancies a wider one lowered some states by over 1 eV, and changed the stable charges of 25 of 38, mostly by adding a positive one low in the gap. So at the charges that hold that many holes the energy may be too high, and a stable charge or a level may be missing or wrong.", "The remaining notes are on the crystal's structure and ground state.", "The gap in r²SCAN+rVV10 is typically 20 to 30% too narrow, by our tests."], "caution": "Some of these results are doubtful; see the notes after them.", "values": {"host_band_gap_eV": 1.49, "stable_charges": [2, 0, -2], "further_charges_may_be_stable": true, "transition_levels": [{"charges": "+2/0", "above_valence_band_eV": 0.85, "below_conduction_band_eV": 0.65}, {"charges": "0/-2", "above_valence_band_eV": 1.14, "below_conduction_band_eV": 0.35}], "formation_energy_with_fermi_level_at_valence_band_top_eV": {"+2": 0.37, "+1": 1.27, "0": 2.06, "-1": 3.28, "-2": 4.34}, "formation_energy_with_fermi_level_in_mid_gap_eV": 1.86, "growth_for_these_energies": {"favours_the_defect": "most", "chemical_potentials_from_elements_at_0_K_eV": {"Si": -0.47}, "in_equilibrium_with": ["solid Sr₄SiAs₄ from the Materials Project", "solid SrAs₃ from the Materials Project"]}, "opposite_growth": {"chemical_potentials_from_elements_at_0_K_eV": {"Si": 0.0}, "in_equilibrium_with": ["elemental Si"], "adds_to_formation_energy_eV": 0.46}, "capture_of_a_carrier": {"charge_before": 0, "captures": "hole", "zero_phonon_line_eV": 0.8, "relaxation_energy_eV": 0.53, "mean_phonon_energy_meV": 15, "huang_rhys_factor": 35.8, "classical_barrier_to_nonradiative_capture_eV": 0.03, "emission_peak_if_radiative_eV": null, "emission_width_at_300_K_eV": null}}, "structure": {"cell": {"a": 9.197, "b": 16.824, "c": 7.373, "beta": 122.49}, "sites": [["Sr", "4e", 0, 0.0582, 0.25], ["Sr", "4e", 0, 0.5655, 0.25], ["Sr", "4e", 0, 0.8136, 0.25], ["Si", "8f", 0.1514, 0.3209, 0.3441], ["As", "8f", 0.245, 0.4334, 0.2523], ["As", "8f", 0.2467, 0.1968, 0.2816]], "relaxed_in": "r²SCAN+rVV10", "starting_structure": "a measured one from the Crystallography Open Database"}, "ground_state": {"method": "r²SCAN+rVV10", "program": "our DFT code", "energy_above_hull_meV_per_atom": 0, "magnetic_order": "none"}, "notes_on_the_results": {"notes": ["Aligned by the mean electrostatic potential, HSE06's valence-band top lies 0.21 eV below r²SCAN+rVV10's, and its conduction-band bottom 0.12 eV above r²SCAN+rVV10's, whose gap is 1.16 eV with the supercell's settings. Unless it is said below, a deep level stays put while those edges move, so its depth changes by that edge's shift.", "The level (+2/0) takes more than one electron at once, but there the charge +1 lies 0.05 eV higher, so near that a negative U isn't shown. The level (0/−2) takes more than one electron at once, but there the charge −1 lies 0.08 eV higher, so near that a negative U isn't shown.", "At a charge of 0, one As atom nearby moves 1.5 Å towards the site, and then has 1 Si at 2.42 Å and 1 As at 2.49 Å. At a charge of +2, one As atom nearby moves 2.1 Å, into the empty site, and then has 1 Si at 2.42 Å and 2 As at 2.49 Å. At a charge of −2, its 3 nearest As (at first 2.33 to 2.41 Å away) move by up to 0.4 Å outwards and 0.6 Å inwards, and its nearest Si (at first 2.35 Å away) moves about 0.35 Å inwards, and one As and one Si have formed a bond of 2.43 Å.", "At a charge of 0 the defect can capture a hole from the valence-band top, which frees 0.80 eV. The atoms then move, by 9.4 amu^½ Å in mass-weighted distance, and give 0.53 eV to phonons, so the emission peaks at 0.27 eV. Of that relaxation, 0.07 eV is the correction for the cell's size, mostly for the ions' polarisation beyond it. The motion and its forces are only those within the cell. By the forces that set off that motion, the phonons' mean energy is 15 meV, and so the Huang–Rhys factor is 36. That makes the band 0.21 eV wide at half its height in the cold, and 0.39 eV at 300 K. The two states' parabolas cross 0.03 eV up, which is the classical barrier to capture without light. Any error in HSE06's gap passes into these energies. This capture is at the level (+1/0), 0.80 eV above the valence-band top and 0.70 eV below the conduction-band bottom. That isn't among the levels above, since the state at a charge of +1 misses being stable by 0.05 eV where it comes nearest. In that state, with one unpaired electron and 45% of the atoms' spin on two As, one As atom nearby moves 2.0 Å, into the empty site, and then has 1 Si at 2.44 Å and 2 As at 2.51 to 2.62 Å. Stiff modes rule the phonons' mean energy, so the Huang–Rhys factor is a lower bound. By these energies so much of what the capture frees goes to phonons that it would hardly give light, so its peak and width are only for information. In our tests in GaN, this method's emission peaks were 0.15 to 0.9 eV too low.", "At a charge of +2 it has in effect become As on Si's site beside a vacancy of As. No barrier to that change was calculated, so a plain vacancy may persist, with other levels. Only the nearest neighbours are listed, so longer bonds may be left out."]}, "run_times": {"this_property": ["Our DFT code, r²SCAN single point (18 atoms, 3×3×3 k-mesh): 10 s on 4 vCPUs (AMD EPYC).", "Our DFT code, r²SCAN single point (18 atoms, 90 k-points): 10 s on 16 vCPUs (AMD EPYC).", "Our DFT code, r²SCAN single point with band energies (18 atoms, 3×3×3 k-mesh, bands at 66 k-points): 15 s on 16 vCPUs (AMD EPYC).", "Our DFT code, r²SCAN single point with band energies, 2 runs (18 atoms): 11 s (3×3×3 k-mesh, bands at 5 k-points) and 20 s (40 k-points, bands at 4 k-points) on 4 vCPUs (AMD EPYC).", "Our DFT code, HSE06 single point with band energies (18 atoms, 36 k-points, bands at 5 k-points): 3.0 min on 32 vCPUs (AMD EPYC).", "Our DFT code, r²SCAN DFPT Γ-point phonons, permittivity and Born charges with their ground state (18 atoms, 48 k-points, further k-points of its own for the field's response): 3.0 min on 16 vCPUs (AMD EPYC).", "pydefect, finite-size charge corrections, 20 runs: 2 to 3 s each on 4 vCPUs, summing to 41 s.", "Its runs, timed or not, include those on the perfect crystal, and any on an element, but not those behind its hull of competing phases."]}}